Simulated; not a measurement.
{"formula": "MgNiRuSn", "space_group": "F-43m", "property": "plasma frequency and Fermi velocity", "method": {"name": "r²SCAN", "program": "The DFT code and BoltzTraP2 26.3.1", "known_error": "In our tests on 28 metals, its plasma frequencies missed the measured ones by 13% in the median and were mostly too high, most of all in the magnets Fe and FeSn, at 1.7 and 2.6 times the measured."}, "notes": ["BoltzTraP2 interpolated the bands from 286 irreducible k-points. The sums over the Fermi surface are at 300 K, without spin–orbit coupling. The plasma frequency is Drude's, unscreened. All electrons are taken to have one mean free path λ, which isn't calculated. Correlations that make electrons heavier are left out."], "values": {"plasma_frequency_eV": 4.55, "rms_fermi_velocity_1e5_m_per_s": 5.07, "resistivity_times_mean_free_path_1e-16_ohm_m2": 14.1}, "structure": {"cell": {"a": 6.203}, "sites": [["Mg", "4a", 0, 0, 0], ["Ni", "4c", 0.25, 0.25, 0.25], ["Ru", "4d", 0.75, 0.75, 0.75], ["Sn", "4b", 0.5, 0.5, 0.5]], "relaxed_in": "r²SCAN", "starting_structure": "a calculated one from the Open Quantum Materials Database"}, "ground_state": {"method": "r²SCAN", "program": "dft", "energy_above_hull_meV_per_atom": 44, "magnetic_order": "none"}, "notes_on_the_results": {"notes": ["On their own k-mesh, these sums have 0.46 states per eV and atom at the Fermi level."]}, "run_times": {"this_property": ["r²SCAN single point with band energies, 5 runs (4 atoms, 9×9×9 k-mesh): from 8 s (bands at 56 k-points) to 20 s (bands at 320 k-points) on 4 vCPUs (AMD EPYC), summing to 63 s.", "BoltzTraP2, band interpolation and Boltzmann transport, 3 runs (4 atoms, 5 bands): from 8 s (120 irreducible k-points) to 11 s (286 irreducible k-points) on 4 vCPUs (AMD EPYC), summing to 29 s.", "Together these used 6.1 vCPU-minutes."]}}